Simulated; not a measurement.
{"formula": "ScGa3N4", "space_group": "Cm", "property": "spontaneous polarisation and its reversal", "method": {"name": "r²SCAN, by the Berry phase along a path from a relaxed non-polar structure, at 0 K", "program": "The DFT code, with our own scripts for that structure, the path, the branch and the barrier", "known_error": "The error of these figures isn't known, since our tests against measurement counted no such run."}, "notes": ["Of five far references that were found, DFT was given only the two that a learned potential, PET-OMat, chose after relaxing each itself. No value here is the potential's.", "The search can miss a real ferroelectric, as in our tests it did NaNO₂, which reverses by turning its groups.", "The remaining notes are on the crystal's structure and ground state.", "The gap in r²SCAN is typically 20 to 30% too narrow, by our tests."], "caution": "Some of these results are doubtful; see the notes after them.", "structure": {"cell": {"a": 11.922, "b": 3.263, "c": 5.664, "beta": 118.33}, "sites": [["Sc", "2a", 0, 0, 0], ["Ga", "2a", 0.2433, 0, 0.9038], ["Ga", "2a", 0.4974, 0, 0.4916], ["Ga", "2a", 0.7493, 0, 0.4161], ["N", "2a", 0.057, 0, 0.7067], ["N", "2a", 0.3067, 0, 0.3015], ["N", "2a", 0.5645, 0, 0.242], ["N", "2a", 0.8014, 0, 0.8011]], "relaxed_in": "r²SCAN", "starting_structure": "an ordered model of a disordered alloy, made by putting other elements into a structure from the Materials Project or the Crystallography Open Database and relaxing it with the learned potential PET-OMat"}, "values": {"spontaneous_polarisation_μC_per_cm2": null, "switching_barrier_upper_bound_meV_per_atom": null, "polar_well_depth_upper_bound_meV_per_atom": null, "ideal_switching_field_upper_bound_MV_per_cm": null}, "ground_state": {"method": "r²SCAN", "program": "dft", "energy_above_hull_meV_per_atom": 135, "magnetic_order": "none"}, "notes_on_the_results": {"notes": ["This run failed a check, so its figures are only in these notes, as calculated, and aren't given as values. The route that was found is so long and so high that it says little of the crystal's own polarisation.", "The polarisation came out as 71.0 μC/cm², along [0.05 0 1]. The polarisation is the change from the reference, a non-polar structure halfway to the reversed crystal, on the one branch that the Berry phase follows over 10 points of a path from there to the crystal, which are interpolated and not relaxed. It is the charge that this route carries, and one that moves other atoms, or turns whole molecules, can give another size or the opposite sign.", "Relaxed with its symmetry held, the reference has space group P-1, and came out 255 meV per atom above the crystal.", "With its own axes and origin, it has a = 3.237 Å, b = 5.371 Å, c = 5.736 Å, alpha = 80.06°, beta = 74.94° and gamma = 87.94°, with Sc at 1a (0, 0, 0), Ga at 1f (0.5, 0, 0.5), Ga at 2i (0.3282, 0.4888, 0.2954), N at 2i (0.1921, 0.3228, 0.6856) and N at 2i (0.4023, 0.1644, 0.2027).", "From the reference to the crystal, the crystal's sites move along the polarisation by Sc +1.02, Ga1 −0.23, Ga2 +0.08, Ga3 +0.55, N1 −0.12, N2 −0.42, N3 +0.49 and N4 +0.05 Å, measured from the mean of the N atoms. The largest shift in any direction is 1.19 Å, of Sc.", "Barrier to reversal: at most 269 meV per atom, at 66% of the way from the crystal to the reference. The points between the two are interpolated and not relaxed, so the hump may be far smaller or absent on a better path, and another route could be easier. Without the hump, the barrier would be the reference's own height.", "Ideal switching field: at most 231 MV/cm, from the path's steepest slope of the energy against the polarisation, with the whole crystal turning over at once. Real crystals switch at far lower fields, by moving the walls between domains, if they don't break down first.", "The path has a gap at every point that was calculated, and the reference's is 1.74 eV.", "Another reference, in space group P2/m, lies 288 meV per atom above the crystal. Its unrelaxed path's barrier is 373 meV per atom. By that route the polarisation would be 69.9 μC/cm² along [0.05 0 −1], since other atoms end in other places, and so more or less charge is carried across the crystal.", "The search found only far references, which take a large shear, or a shift of over 1.2 Å for some atom or 0.56 Å as a root mean square. A real crystal may well not switch by so long a route."]}, "run_times": {"this_property": ["The learned potential PET-OMat, screening of polarisation-switching paths (8 atoms, 5 paths): 18 s on 4 vCPUs (Intel Xeon).", "r²SCAN relaxation, 3 runs (8 atoms): from 10 s (96 k-points, 12 steps) to 16 s (96 k-points, 10 steps) on 4 vCPUs (AMD EPYC), summing to 39 s.", "r²SCAN relaxation, 2 runs (8 atoms): 5 s (108 k-points, 2 steps) and 11 s (400 k-points, 4 steps) on 16 vCPUs (AMD EPYC).", "r²SCAN single point (8 atoms, 432 k-points): 7 s on 16 vCPUs (AMD EPYC).", "r²SCAN single point with band energies, 2 runs (8 atoms): 7 s (108 k-points, bands at 292 k-points) and 8 s (90 k-points, bands at 314 k-points) on 16 vCPUs (AMD EPYC).", "r²SCAN single point with band energies, 2 runs (8 atoms, bands at 29 k-points): 7 s (108 k-points) and 7 s (90 k-points) on 4 vCPUs (AMD EPYC).", "r²SCAN single point with Berry-phase polarisation, 19 runs (8 atoms): from 15 s to 45 s (both of those: 847 k-points) on 16 vCPUs (AMD EPYC), summing to 9.2 min.", "r²SCAN single point with Berry-phase polarisation (8 atoms, 600 k-points): 43 s on 4 vCPUs (AMD EPYC).", "Together these used 2.8 vCPU-hours."]}}